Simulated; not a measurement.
{"reaction": "Hf(NCO)4 → Hf(NCO)3 + NCO", "what": "Loss of NCO from tetrakis(isocyanato)hafnium as a radical, in the gas", "ligands": {"NCO": "isocyanato"}, "about": "Each species is calculated as one uncharged molecule in vacuum, in its lowest form found, whatever its form in a real solid, liquid or vapour. Molecules are chosen to fill series, and some have never been made.", "series": ["Loss of NCO from M(NCO)4 as a radical, in the gas", "Loss of X from HfX4 as a radical, in the gas", "Loss of NCO from Hf(NCO)Z3 as a radical, in the gas"], "method": {"program": "The DFT code, in Gaussian basis sets, with all electrons and scalar relativity (X2C).", "structures": "Shapes, conformers and spins were searched with the learned potential OrbMol-v2. The lowest few of each spin were then relaxed in PBE0-D3(BJ), which also gave the harmonic vibrations. That used x2c-TZVPPall on C and H, and the energies' basis on other atoms.", "energies": "Single points on those structures, each with a search for lower electronic states, in x2c-TZVPPall (quadruple zeta from K on) with added diffuse functions, and with no counterpoise correction. Open shells are unrestricted, and so is a singlet where that lowers it. Each species has the spin that is lowest in ωB97M-V, which is the main method. ωB97M(2) is a double hybrid. Its second-order term can fail badly for a partly filled d shell, above all in the first row.", "CCSD(T)": "On restricted Hartree–Fock orbitals, in x2c-TZVPPall, plus MP2's change on going to x2c-QZVPPall with added diffuse functions. Hf to Hg instead have cc-pwCVTZ-PP and cc-pwCVQZ-PP, with core potentials. The valence is correlated, with any shells just under it, and the rest is frozen. It isn't extrapolated to a complete basis.", "thermal_terms": "An ideal gas at 1 bar, of rigid rotors with PBE0-D3(BJ)'s unscaled harmonic vibrations. The entropy of modes under about 100 cm⁻¹ is damped by Grimme's formula. Only one conformer counts, so entropies and free energies of floppy molecules are rough. All the methods share these terms, and the spin–orbit shift.", "charges_and_bond_orders": "Intrinsic charges and spin populations come from the DFT code's own form of intrinsic atomic orbitals, and bond orders are Wiberg–Mayer indices in similar orbitals.", "spin_orbit_coupling": "Its shift is that of self-consistent two-component PBE0, in a triple-zeta basis with spin–orbit core potentials on heavy atoms. A light degenerate radical has its first-order lowering instead, and a free F, Cl or Br atom has its hydride's shift plus that lowering (an atom's from the DFT code's built-in PBE atom)."}, "check_against_measurements": "This reaction counts as unchecked, as the check had too few cases like it. On 30 measured transition metals' bond enthalpies (nearly all to F, Cl or methyl, and none of them to Zr or Hf), ωB97M-V is off by a mean of 18 kJ/mol (4.8%), and passes the marks that were set beforehand.", "check_of_the_search": "Of 139 random reactions that were searched again, with 2.5 times the effort and other random starts, 0 of 263 species and 2 of 32 saddles came out over 4 kJ/mol lower. The largest fall in a barrier was 41 kJ/mol (13%). The reaction enthalpies moved by a mean of 0.1 kJ/mol (0.04%). That leaves out 1 whose repeat hadn't ended.", "products_less_reactants": {"enthalpy_at_298_K_kJ_per_mol": {"ωB97M-V": 525.4, "PBE0-D3(BJ)": 522.3, "r²SCAN-D4": 517.4, "ωB97M(2)": 532.1, "CCSD(T)": 530.9}, "agreement": "The 5 values agree on its sign. They span 15 kJ/mol, or 3% of ωB97M-V's.", "its_parts_kJ_per_mol": {"ωB97M-V electronic energy": 534.8, "spin–orbit shift": -1.0, "PBE0-D3(BJ) zero-point energy": -9.8, "heating to 298 K": 1.4}, "PBE0-D3(BJ)_entropy_at_298_K_J_per_mol_K": 183, "ωB97M-V_Gibbs_energy_at_1_bar_kJ_per_mol": {"298 K": 471, "500 K": 432, "700 K": 394}, "D3(BJ)_dispersion's_part_of_PBE0's_value_kJ_per_mol": 8.3}, "the_broken_bond_in_PBE0-D3(BJ)": {"ligand": "NCO", "distances_Å": {"Hf–N": 2.006}, "bond_order": 0.88, "relaxed_force_constant_N_per_m": 334, "ligand's_intrinsic_charge_e": -0.4, "ligand's_Bader_charge_e": -0.66, "electronic_energy_to_part_the_unrelaxed_fragments_kJ_per_mol": 554, "their_relaxation_afterwards_kJ_per_mol": {"the rest": -21, "the ligand": -2}}, "ceilings_on_the_rate": {"method": "A rough ceiling, as no path was searched: the equilibrium constant, times the rate at which the two products would rejoin if every collision of hard spheres 5 Å across did so, and at most kT/h. A barrier to rejoining, a change of spin or the need to line up makes the real rate lower, perhaps by powers of ten. It's the forward rate alone, in the high-pressure limit, so a small molecule at a reactor's pressure can be far slower, and a surface far faster. The rates aren't checked against measurements, and an error of 10 kJ/mol changes one 8-fold at 300 °C. The methods share their entropies, whose error can be tenfold too, and isn't in the spread.", "200 °C": {"log10_of_the_rate_per_s": {"ωB97M-V": -38.5, "PBE0-D3(BJ)": -38.2, "r²SCAN-D4": -37.6, "ωB97M(2)": -39.2, "CCSD(T)": -39.1}, "spread_across_methods_in_powers_of_ten": 1.6, "in_ωB97M-V": {"set_by": "the products' parting", "ΔH_kJ_per_mol": 524, "log10_of_the_prefactor_of_exp(−ΔH/RT)_per_s": 19.3}}, "300 °C": {"log10_of_the_rate_per_s": {"ωB97M-V": -28.4, "PBE0-D3(BJ)": -28.1, "r²SCAN-D4": -27.7, "ωB97M(2)": -29.0, "CCSD(T)": -28.9}, "spread_across_methods_in_powers_of_ten": 1.3, "in_ωB97M-V": {"set_by": "the products' parting", "ΔH_kJ_per_mol": 523, "log10_of_the_prefactor_of_exp(−ΔH/RT)_per_s": 19.3}}, "400 °C": {"log10_of_the_rate_per_s": {"ωB97M-V": -21.3, "PBE0-D3(BJ)": -21.0, "r²SCAN-D4": -20.7, "ωB97M(2)": -21.8, "CCSD(T)": -21.7}, "spread_across_methods_in_powers_of_ten": 1.1, "in_ωB97M-V": {"set_by": "the products' parting", "ΔH_kJ_per_mol": 522, "log10_of_the_prefactor_of_exp(−ΔH/RT)_per_s": 19.2}}}, "species": [{"species": "Hf(NCO)4", "name": "tetrakis(isocyanato)hafnium", "formula": "C4HfN4O4", "spin": "singlet", "starts_relaxed": {"by the learned potential": 32, "by DFT, until clearly higher": 1}, "in_PBE0-D3(BJ)": {"bonds_to_the_centre": [{"ligand": "NCO", "count": 4, "distances_Å": {"Hf–N": 2.006}, "bond_order": 0.88, "relaxed_force_constant_N_per_m": 334, "ligand's_intrinsic_charge_e": -0.4}], "angles_degrees": {"N–Hf–N": [109]}, "centre's_charge_e": {"intrinsic": 1.6, "Bader": 2.65}, "dipole_moment_D": 0.0, "highest_filled_level_eV": -9.08, "orbital_gap_eV": 6.93, "zero_point_energy_kJ_per_mol": 139.8, "entropy_at_298_K_J_per_mol_K": 506, "strongest_harmonic_infrared_bands_[cm⁻¹,km/mol]": [[172, 17], [402, 471], [655, 221], [1469, 498], [2337, 8965]], "atoms_Å": "Hf 0.000 0.000 0.000; O -4.275 -0.903 0.107; C -3.139 -0.664 0.079; N -1.962 -0.416 0.049; O 1.929 -1.641 3.562; C 1.416 -1.204 2.617; N 0.884 -0.751 1.636; O 1.781 -1.790 -3.567; C 1.308 -1.315 -2.620; N 0.816 -0.821 -1.638; O 0.565 4.333 -0.103; C 0.416 3.182 -0.076; N 0.262 1.988 -0.048"}}, {"species": "Hf(NCO)3", "name": "tris(isocyanato)hafnium", "formula": "C3HfN3O3", "spin": "doublet", "⟨S²⟩_in_ωB97M-V": 0.751, "starts_relaxed": {"by the learned potential": 32, "by DFT, until clearly higher": 1}, "in_PBE0-D3(BJ)": {"bonds_to_the_centre": [{"ligand": "NCO", "count": 3, "distances_Å": {"Hf–N": 2.013}, "bond_order": 0.86, "relaxed_force_constant_N_per_m": 320, "ligand's_intrinsic_charge_e": -0.42}], "angles_degrees": {"N–Hf–N": [120]}, "centre's_charge_e": {"intrinsic": 1.25, "Bader": 2.08}, "centre's_intrinsic_spin_population": 1.04, "dipole_moment_D": 0.0, "highest_filled_level_eV": -5.9, "orbital_gap_eV": 3.53, "zero_point_energy_kJ_per_mol": 103.2, "entropy_at_298_K_J_per_mol_K": 457, "strongest_harmonic_infrared_bands_[cm⁻¹,km/mol]": [[146, 2], [398, 314], [655, 132], [1464, 340], [2333, 6429]], "atoms_Å": "Hf 0.000 0.000 0.000; O -0.332 4.350 0.368; C -0.246 3.196 0.270; N -0.156 1.999 0.168; O 2.888 -1.746 -2.789; C 2.121 -1.284 -2.050; N 1.326 -0.804 -1.283; O -2.556 -2.603 2.420; C -1.877 -1.913 1.780; N -1.171 -1.197 1.116"}}, {"species": "NCO", "name": "the neutral radical of the isocyanato ligand", "formula": "CNO", "smiles": "[N]=C=O", "spin": "doublet", "⟨S²⟩_in_ωB97M-V": 0.764}], "run_times": ["search over shapes, conformers and spins, with the learned potential OrbMol-v2, 3 runs (3 to 13 atoms): 10 to 55 s each on 4 vCPUs (AMD EPYC).", "PBE0-D3(BJ) relaxations and vibrations, in the DFT code, 2 runs (10 to 13 atoms): 503 to 863 s each on 8 vCPUs (AMD EPYC).", "single points in four functionals, with PBE0's charges and bond orders, in the DFT code, 2 runs (10 to 13 atoms): 157 to 233 s each on 8 vCPUs (AMD EPYC).", "PBE0-D3(BJ) relaxations and vibrations, in the DFT code (3 atoms): 67 s on 4 vCPUs (Intel Xeon).", "single points in four functionals, with PBE0's charges and bond orders, in the DFT code (3 atoms): 20 s on 4 vCPUs (AMD EPYC).", "PBE0 single points without and with spin–orbit coupling, in the DFT code (13 atoms): 19 s on 8 vCPUs (AMD EPYC).", "CCSD(T) in a triple-zeta basis, and MP2 in a quadruple-zeta one, in the DFT code, 2 runs (10 to 13 atoms): 611 to 1,172 s each on 32 vCPUs (AMD EPYC).", "PBE0 single points without and with spin–orbit coupling, in the DFT code, 2 runs (3 to 10 atoms): 14 to 113 s each on 4 vCPUs (AMD EPYC).", "CCSD(T) in a triple-zeta basis, and MP2 in a quadruple-zeta one, in the DFT code, in which at least one calculation stopped for want of memory (10 atoms): 283 s on 16 vCPUs (AMD EPYC).", "CCSD(T) in a triple-zeta basis, and MP2 in a quadruple-zeta one, in the DFT code (3 atoms): 20 s on 4 vCPUs (AMD EPYC).", "PBE0-D3(BJ) single points of the two unrelaxed fragments, in the DFT code (10 atoms): 24 s on 8 vCPUs (AMD EPYC)."]}